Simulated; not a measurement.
{"formula": "Y3Fe4Si4", "space_group": "I-43m", "property": "magnetic ordering temperature, exchange couplings and magnons", "method": {"name": "r²SCAN linear response, with a classical Monte Carlo", "program": "The DFT code and UppASD 6.0.2"}, "notes": ["The spins are turned slightly, with all the electrons free to relax, and the energy is mapped on E = −Σ J e·e over pairs of unit vectors, so a positive J favours parallel spins.", "The Curie–Weiss temperature is much rougher than an ordering temperature, and can have the wrong sign where couplings compete.", "A coupling's neighbours are the number of such pairs that an atom of its first site has, on average.", "The remaining notes are on the crystal's structure and ground state.", "r²SCAN puts the magnetic metals Cr, Fe and Co too low in energy beside many of their compounds, so one that has been made can seem unstable, most of all where that element is among its competing phases.", "r²SCAN can give a metal moments that are too large, or that the real one lacks, and can choose the wrong order."], "caution": "Some of these results are doubtful; see the notes after them.", "values": {"neel_temperature_K": 668, "mean_field_temperature_K": 833, "curie_weiss_temperature_K": -263, "model_keeps_the_order": true, "magnon_bandwidth_meV": 294, "fastest_magnon_speed_km_per_s": 77, "mean_spins_with_what_they_induce_μB": {"Fe": 1.86}, "chief_couplings": [{"pair": "Fe–Fe", "distance_Å": 2.64, "neighbours": 3, "spins": "parallel", "J_meV": 25.0}, {"pair": "Fe–Fe", "distance_Å": 4.37, "neighbours": 6, "spins": "opposed", "J_meV": -13.8}, {"pair": "Fe–Fe", "distance_Å": 5.66, "neighbours": 6, "spins": "parallel", "J_meV": -4.1}, {"pair": "Fe–Fe", "distance_Å": 6.25, "neighbours": 2, "spins": "opposed", "J_meV": -20.6}, {"pair": "Fe–Fe", "distance_Å": 6.25, "neighbours": 6, "spins": "opposed", "J_meV": 0.8}, {"pair": "Fe–Fe", "distance_Å": 6.78, "neighbours": 12, "spins": "opposed", "J_meV": -2.3}, {"pair": "Fe–Fe", "distance_Å": 7.21, "neighbours": 6, "spins": "parallel", "J_meV": 3.1}]}, "structure": {"cell": {"a": 7.214}, "sites": [["Y", "6b", 0, 0.5, 0.5], ["Fe", "8c", 0.1294, 0.1294, 0.1294], ["Si", "8c", 0.3095, 0.3095, 0.3095]], "relaxed_in": "r²SCAN", "starting_structure": "a calculated one from the Alexandria database"}, "ground_state": {"method": "r²SCAN", "program": "dft", "energy_above_hull_meV_per_atom": 118, "magnetic_order": "antiferromagnetic"}, "notes_on_the_results": {"notes": ["In this calculation it is a metal.", "All of one atom's couplings add up to: Fe +215 meV. In such a sum each counts as positive where it favours this order. The model fades them out between 12 and 24 Å, and each sum is of the faded ones, though the chief couplings are given whole. In the model, parallel spins lie 142 meV per spin above this order, with the structure held.", "In the model this order is stable against every small turn, so no spiral, canting or other order lies lower.", "The magnons are from linear spin-wave theory without anisotropy. The higher magnons would be broadened by the electrons' spin flips.", "The response is on a k-mesh of 256 points, with a smearing of 0.1 eV.", "A metal's distant couplings converge slowly. In our test on 142 metals of up to 16 atoms, by the force theorem, a k-mesh 1.5 times as fine, with the couplings faded out by 36 Å, changed the mean-field temperature by a median 1%. It changed those stiffnesses and magnon speeds that we would give as values by a median 3%, and one in ten by over 14%, and it reversed the order's stability against small turns in 9 of the metals."]}, "run_times": {"this_property": ["r²SCAN single point (22 atoms, 54 k-points, spin-polarised, light settings): 15 s on 4 vCPUs (AMD EPYC).", "r²SCAN single point with exchange couplings (22 atoms, 256 k-points, spin-polarised): 11 min on 16 vCPUs (Intel Xeon).", "UppASD, classical Heisenberg Monte Carlo temperature scan with the model's ground state and spin waves (8 spins and 5,004 couplings per cell, supercells of some thousands of spins): 4.5 min on 4 vCPUs (Intel Xeon).", "Together these used 3.2 vCPU-hours."]}}